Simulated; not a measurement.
{"formula": "Na2MnP5O15", "space_group": "P2_1/m", "property": "orbital make-up of the electronic states", "method": {"name": "r²SCAN+U (U = 1.7 eV on Mn), with Löwdin's projections of the states", "program": "our DFT code", "known_error": "In our tests on eleven compounds of Cr to Ni, VASP's U, which acts on other orbitals than our DFT code's, gave the d states 1 to 9 points more of the valence edge, in one made the lowest empty state another band's, and moved the d states' centre up by up to 0.4 eV and the anion's p down by up to 0.6 in the five where those were compared, while another choice of orbitals often changes a share by 10 to 60% of itself."}, "notes": ["Our DFT code projects the states on free atoms' orbitals, made orthogonal by Löwdin's method, and our own script averages over energy, so counts and shares are approximate.", "A shell's centre is the mean energy of the middle 80% of its filled states, over all its element's atoms, and its marks are the means around their 10% and 90% points. Its count includes its share of the bonds, so a formally empty shell has one too.", "Energies are from the valence-band top, and states are counted down to −12 eV. A shell may have gaps between its marks, so its centre is a mean and needn't be a level. Weight in a distant band can pull a mark far out, and the centre too.", "The U lowers the filled states of the shell that it acts on and raises the empty ones, so these figures depend on its size.", "The shares of the highest filled and the lowest empty state are means over any states that are degenerate with them. Those within 0.3 eV can differ, since a flatter band nearby can outweigh that state.", "The rest of the states lies in shells that aren't named, such as most elements' outer s, or in no orbital, as between the atoms. Most metals' empty p shells aren't projected on, so their neighbours' counts and shares take in part of that weight.", "The remaining notes are on the crystal's structure and ground state.", "In our tests on oxides, the gap in r²SCAN with a U missed measured ones by 0.5 eV on average, and was about as often too wide as too narrow.", "r²SCAN+U can choose the wrong magnetic order, or give one to a crystal that really has none."], "caution": "Some of these results are doubtful; see the notes after them.", "structure": {"cell": {"a": 5.205, "b": 13.519, "c": 8.769, "beta": 103.49}, "sites": [["Na", "4f", 0.4241, 0.1097, 0.3713], ["Mn", "2a", 0, 0, 0], ["P", "2e", 0.9553, 0.25, 0.4937], ["P", "4f", 0.1504, 0.0777, 0.6895], ["P", "4f", 0.4809, 0.6401, 0.0129], ["O", "2e", 0.215, 0.25, 0.4523], ["O", "2e", 0.4925, 0.25, 0.0418], ["O", "2e", 0.7039, 0.25, 0.3737], ["O", "4f", 0.0101, 0.0112, 0.7832], ["O", "4f", 0.0604, 0.6582, 0.388], ["O", "4f", 0.1936, 0.6225, 0.0087], ["O", "4f", 0.2843, 0.0296, 0.5787], ["O", "4f", 0.3604, 0.1442, 0.8103], ["O", "4f", 0.3844, 0.0762, 0.0834]], "relaxed_in": "r²SCAN+U (U = 1.7 eV on Mn)", "starting_structure": "a measured one from the Crystallography Open Database"}, "values": {"filled_shells": {"Mn 3d": {"electrons_per_atom": 4.8, "centre_eV": -3.37, "lower_mark_eV": -6.1, "upper_mark_eV": -0.7}, "P 3p": {"electrons_per_atom": 1.1, "centre_eV": -6.03, "lower_mark_eV": -10.4, "upper_mark_eV": -2.1}, "O 2p": {"electrons_per_atom": 5.0, "centre_eV": -3.22, "lower_mark_eV": -7.6, "upper_mark_eV": -0.8}}, "shares_within_0.3_eV_of_the_valence_band_top_percent": {"O 2p": 82, "Mn 3d": 13, "P 3p": 1, "the rest": 3}, "shares_within_0.3_eV_of_the_conduction_band_bottom_percent": {"Mn 3d": 57, "O 2p": 32, "P 3p": 2, "the rest": 9}, "shares_of_the_highest_filled_state_percent": {"O 2p": 73, "Mn 3d": 22, "P 3p": 1, "the rest": 4}, "shares_of_the_lowest_empty_state_percent": {"Mn 3d": 58, "O 2p": 31, "P 3p": 2, "the rest": 9}}, "ground_state": {"method": "r²SCAN+U", "program": "our DFT code", "energy_above_hull_meV_per_atom": 0, "magnetic_order": "antiferromagnetic"}, "notes_on_the_results": {"notes": ["What a shell has below the lowest energy that is counted, as in the 2s bands of N, O and F, is left out, so its count can be short. That limit may run through a band here, so the marks and centres of P 3p may depend on it.", "The remaining notes are on the crystal's structure and ground state.", "The electrons with a U may settle in several states, and this is the lowest that a search found in this cell."]}, "run_times": {"this_property": ["Our DFT code, r²SCAN+U single point with density of states (92 atoms, 3×3×3 k-mesh, 168-point k-mesh for the density of states, spin-polarised): 11 min on 16 vCPUs (AMD EPYC)."]}}